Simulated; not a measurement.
{"formula": "Dy3CuGeS7", "space_group": "P6_3", "property": "refractive index and optical absorption", "method": {"name": "r²SCAN by independent particles, moved to HSE06's gap, without excitons, local fields, phonons or spin–orbit coupling", "program": "our DFT code"}, "notes": ["The 4f electrons of Dy are held in the core, so every transition from or to them is missing, and the real crystal can absorb light below these onsets.", "The onsets share the error of HSE06's gap. In our tests on 80 compounds of Cu or Ag, HSE06 missed the measured gap by 0.35 eV on average, and was usually too narrow.", "Coordinates of k are in the reciprocal axes of the conventional cell.", "The remaining notes are on the crystal's structure and ground state.", "Dy is calculated as trivalent, with its 4f electrons held in the core, so their moment and levels are left out. Its PAW file is pslibrary's, regenerated with an added f projector that was set by agreement with VASP.", "r²SCAN puts Cu's and Ag's filled d levels too high, so such a compound's gap is typically 0.6 to 1.1 eV too narrow, and can close."], "structure": {"cell": {"a": 9.822, "c": 5.837}, "sites": [["Dy", "6c", 0.1357, 0.3582, 0], ["Cu", "2a", 0, 0, 0.0665], ["Ge", "2b", "1/3", "2/3", 0.4181], ["S", "2b", "1/3", "2/3", 0.7933], ["S", "6c", 0.1013, 0.2586, 0.5451], ["S", "6c", 0.0982, 0.577, 0.2587]], "relaxed_in": "r²SCAN", "starting_structure": "a calculated one from the Materials Project"}, "values": {"refractive_index_at_long_wavelengths": 2.6, "electronic_permittivity": 6.76, "refractive_index_at_589_nm": 2.76, "refractive_index_at_589_nm_by_polarisation": {"across c": 2.78, "along c": 2.71}, "birefringence_at_long_wavelengths": 0.05, "birefringence_at_589_nm": 0.07, "abbe_number": 13, "onset_of_direct_absorption_at_1_per_μm_eV": 3.13, "onset_above_band_gap_eV": 0.28, "onset_of_direct_absorption_at_10_per_μm_eV": 3.59, "direct_absorption_at_589_nm_per_μm": 0, "efficiency_of_an_ideal_solar_cell_0.5_μm_thick_by_direct_absorption_percent": 3.2}, "ground_state": {"method": "r²SCAN", "program": "our DFT code", "energy_above_hull_meV_per_atom": 0, "magnetic_order_without_4f_moments": "none"}, "notes_on_the_results": {"notes": ["Every transition is moved up by 0.73 eV, which makes the least direct gap 2.86 eV, as in HSE06. That is also its band gap, to within 0.02 eV.", "The transition across r²SCAN's least direct gap, at a point near k = (0, 0, 0.33), is forbidden or nearly so: its Kane energy 2|p|²/m is under 0.01 eV. The first transition at that point whose mean Kane energy is 1 eV or more lies 1.20 eV higher.", "Some polarisation reaches 1 per μm at 3.09 eV, and at 3.30 eV all of them do, a spread of 0.21 eV. By axis, it is first reached at 3.09 eV across c and 3.30 eV along c.", "Up to 10 eV, the mean ε₂, smoothed, has a peak of 10 at 6.7 eV.", "Sunlight (AM1.5G) offers 2.7 mA/cm² above the band gap of 2.85 eV, of which a film 500 nm thick on a mirror, with no reflection at its front, absorbs 1.4. With only the radiative loss of a perfect absorber with that gap, a film's efficiency would be 3.2%."], "on_the_method": {"known_error": "We have no test with 4f electrons held in the core, and in our tests on 54 other crystals with direct gaps over 1.2 eV, it missed the refractive index measured below the gap by 3% on average."}}, "run_times": {"this_property": ["Our DFT code, HSE06 single point with band energies (24 atoms, 36 k-points, bands at 5 k-points): 7.1 min on 16 vCPUs (AMD EPYC).", "Our DFT code, r²SCAN single point with independent-particle optics, 2 runs (24 atoms, 45 k-points): 38 s (1 k-point for the optics, 69 empty bands) and 16 min (124 empty bands) on 4 vCPUs (AMD EPYC).", "Together these used 3.0 vCPU-hours."]}}